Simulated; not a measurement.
{"formula": "Cs5In(P2Se6)2", "space_group": "P4_2/m", "property": "spin–orbit splittings at the band edges", "method": {"name": "r²SCAN with spin–orbit coupling", "program": "dft", "known_error": "In our tests on 11 semiconductors with no atom heavier than tellurium, r²SCAN's split-off energies were typically 5% under the measured ones (in Carrier and Wei, arXiv:cond-mat/0403409), while its gaps are usually too narrow, and its spin splittings have had only one test against measurement (Sakano et al., arXiv:1205.3005)."}, "notes": ["The bands, and so the gap, were made self-consistent with spin–orbit coupling, with no atom moved.", "The crystal has an inversion, which with time reversal keeps every level twofold, so no band's spins are split.", "The remaining notes are on the crystal's structure and ground state.", "The gap in r²SCAN+rVV10 is typically 20 to 30% too narrow, by our tests."], "structure": {"cell": {"a": 13.802, "c": 7.564}, "sites": [["Cs", "2a", 0, 0, 0], ["Cs", "4j", 0.326, 0.0304, 0], ["Cs", "4j", 0.3267, 0.6588, 0], ["In", "2c", 0, 0.5, 0], ["P", "4j", 0.1171, 0.2558, 0], ["P", "4j", 0.2081, 0.3941, 0], ["Se", "4j", 0.0347, 0.6902, 0], ["Se", "4j", 0.3578, 0.3573, 0], ["Se", "8k", 0.1529, 0.1795, 0.2413], ["Se", "8k", 0.1569, 0.4751, 0.2353]], "relaxed_in": "r²SCAN+rVV10", "starting_structure": "a calculated one from the Open Quantum Materials Database"}, "values": {"r²SCAN_gap_without_the_coupling_eV": 1.56, "r²SCAN_gap_with_the_coupling_eV": 1.55, "valence_top_at": "Γ", "conduction_bottom_at": "Γ", "valence_spin_splitting_meV": 0, "valence_spin_splitting_coefficient_α_eV_Å": 0, "conduction_spin_splitting_meV": 0, "conduction_spin_splitting_coefficient_α_eV_Å": 0}, "ground_state": {"method": "r²SCAN+rVV10", "program": "dft", "energy_above_hull_meV_per_atom": 0, "magnetic_order": "none"}, "notes_on_the_results": {"notes": ["Without the coupling, neither edge is a threefold level that lies clear of the other bands, so no split-off energy is given."]}, "run_times": {"this_property": ["r²SCAN single point (44 atoms, 8 k-points): 84 s on 4 vCPUs (Intel Xeon).", "r²SCAN single point (44 atoms, 45 k-points): 19 s on 16 vCPUs (AMD EPYC).", "r²SCAN single point with band energies, 2 runs (44 atoms, 8 k-points): 25 s (bands at 5 k-points) and 37 s (bands at 44 k-points) on 16 vCPUs.", "r²SCAN+SOC single point with band energies (44 atoms, 8 k-points, with a search for the band edges over many further k-points): 97 s on 16 vCPUs (Intel Xeon).", "Together these used 53 vCPU-minutes."]}}